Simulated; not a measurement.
{"subject": "A step of wet etching: the Si–N bond of SiF₃–NHSiF₃, attacked in water by H₃O⁺ (hydrolysis), with 3 further water molecules", "context": "The cluster is a free molecule that stands for one site of silicon nitride, with no lattice to hold it. The etchant is met in acid baths. Clusters and etchants are crossed systematically, so this needn't be a workable etch, and one step's rate isn't a film's etch rate.", "cluster_smiles": "F[Si](F)(F)[NH:2][Si:1](F)(F)F", "etchant_smiles": "[OH3+:3]", "numbered_atoms": "1 is the centre, 2 leaves it, and 3 or an atom like it attacks. Protons on N, O, S and halogens are free to move, so the names are of the starting forms.", "total_charge": 1, "method": {"search": "A learned potential (OrbMol-v2), with a correction for the solvent that we fitted to DFT, searched at random for the complexes, intermediates and saddles, with protons passing directly or by way of the other molecules. It kept only paths on which the named etchant breaks the named bond, though a water may bind the centre too, and which leave the cluster's other bonds whole. So an attack by another of the molecules, on another bond or on a capping group may be faster. Most of that search ran on a quicker network that we taught to copy the potential, which then refined the lowest. All structures are closed shells, so no path by way of radicals, or of the solid's own electrons and holes, was searched.", "structures_and_vibrations": "B3LYP-D4 in PySCF, in a C-PCM continuum of water with SMD's radii (but at least 2 Å for metals), then converged the lowest candidates, followed each saddle downhill to both its ends by relaxations in short steps, and gave the vibrations, by differences of its forces. Its basis is def2-SVP on H to F, and def2-TZVP on heavier atoms without the main groups' f functions, with diffuse functions on N, chalcogens and halogens. Every structure, vibration and energy here is from DFT or beyond. ", "energies": "Final energies are single points by PySCF, in the def2-TZVPD basis with density fitting, in SMD's continuum of water at 25 °C, with SMD18's radii for Br and I and at least 2 Å for each metal. Elements past Kr have def2's scalar-relativistic core potentials, and there is no other relativity, no spin–orbit coupling and no counterpoise correction. The second continuum is C-PCM, with 1.2 times the van der Waals radii (1.32 Å for H, and at least 2.4 Å for metals) and no surface tensions. The values in a vacuum are on the same structures. There most ions with two or more negative charges don't bind their last electrons, which only the basis holds in. CCSD(T) is a composite estimate of its basis limit in a vacuum, with ωB97M-V's solvation energy added: Hartree–Fock in quadruple zeta, MP2's correlation extrapolated from triple and quadruple zeta (both by PySCF), and Psi4's DLPNO-CCSD(T) less its local MP2 in triple zeta, with its normal cut-offs, but for a tight one on pairs and looser ones on triples. The bases are jun-cc-pV(n+d)Z for H, B to F and Al to Cl, cc-pwCVnZ for the d block, and aug-cc-pwCVnZ less its highest diffuse shell for the heavier p block, with core potentials from Cu on. The d block's outer cores and the heavier p block's d shells are correlated, and other cores are frozen. On 14 small reactions of ours, the local approximation was 0.014 eV (0.6% of their mean size) from canonical CCSD(T) on average, and at most 0.04 eV (3%), and bound every complex a little too weakly.", "charges_and_bond_orders": "Charges, Wiberg's bond orders (both in intrinsic atomic orbitals) and frontier levels are ωB97M-V's in SMD. Atoms are numbered by their lines in that point's own structure, and angles are in degrees.", "free_energies": "A free energy adds to each method's energy the zero-point and thermal terms of a rigid rotor and harmonic oscillator, with Grimme's free-rotor entropy for soft modes, at 1 mol/L. Each state is the lowest arrangement that was found for it, with no symmetry number or entropy of conformers, so values are for one bond. Changes of conformer and of hydrogen bonds, the moves of protons away from an intermediate's centre or within the reactants' and products' complexes, and a metal's uptake of water are all taken to be fast.", "barriers_and_rates": "The barrier is the largest rise in free energy along the path, from the separate reactants, their complex, or any intermediate that is reached before that rise's top. B3LYP-D4, with estimated thermal terms, judges which minima off the path are so reached. But where such a minimum seemed deep enough to raise the barrier, and its way in lay within about 30 kJ/mol of that top, ωB97M-V at 25 °C settles it for all methods. Every method's barrier is along the path that is lowest by ωB97M-V, which needn't be its own lowest. Rates are Eyring's, with no tunnelling or recrossing. The continuum is that of pure water at 25 °C at every temperature, which is a rough stand-in for a hot or concentrated bath, and its own entropy is counted in the energy. Bringing molecules together costs a gas's entropy here, so a barrier from the separate reactants probably grows too fast with temperature, by roughly 15 kJ/mol in 100 K, and these rates give no reliable activation energy."}, "known_errors": "These calculations missed their check against measurements, in every method. On 31 measured rates of molecules in water, ωB97M-V's barriers are 13 kJ/mol (17%) off on average, which is over a hundredfold in rate. It orders 49 of 53 clearly different pairs of molecules' rates rightly, but its differences are about as far off as the measured ones are large. Against 19 etch rates of Si, Ge and their compounds, each taken as one site's barrier, it's 27 kJ/mol (30%) off, and orders only 16 of 21 clear pairs rightly, so it doesn't predict selectivities. Its 22 activation energies are 30 kJ/mol (51%) too low on average. No molecule tested an oxidation, fluoride's attack on Si, or any bond of Si or Ge but Si–O, and nothing tested HfO₂, ZrO₂, a low-k film or any III–V compound but AlN. For Si–N bonds, ωB97M-V's barriers are 38 kJ/mol (40%) too low on average against six etch rates of silicon nitride, and they wrongly make it faster than silica in dilute HF. H₃O⁺ has to stay beside the bond, and one of its own few waters attacks, so its barrier is probably higher than in a bath. Water's own path also runs in such a bath, so a barrier above water's doesn't mean that this etchant slows the step. In our own tests, three new searches in place of the one, with an earlier and less thorough way of following them up, moved 102 barriers by 4 kJ/mol (6%) on average, 13 of them by over 10, and by at most 26. Converging and vibrating the structures again in a triple-zeta basis on every atom moved 21 smaller cases' barriers by 1.2 kJ/mol (1.4%) on average, and by at most 4. The forces leave out the grid's response. Adding it, on a finer grid, moved 34 structures' free energies by 0.3 kJ/mol on average (0.4% of a typical barrier), and by at most 3.", "separate_reactants": {"about": "The zero of every level is the cluster alone at 1 mol/L, and the etchant together with its waters at 1 mol/L, each in the continuum.", "cluster": {"centre": "Si6", "centre's_charge": 2.12, "centre's_neighbours": [{"atoms": "Si6–N5", "group": "NH(Si), which leaves", "length_ang": 1.685, "bond_order": 0.79, "charge": -1.25, "hydrogen_bonds_accepted": 0}, {"atoms": "Si6–F7", "group": "F", "length_ang": 1.586, "bond_order": 0.67, "charge": -0.56, "hydrogen_bonds_accepted": 0, "angle_from_the_leaving_atom": 114}, {"atoms": "Si6–F8", "group": "F", "length_ang": 1.584, "bond_order": 0.66, "charge": -0.56, "hydrogen_bonds_accepted": 0, "angle_from_the_leaving_atom": 110}, {"atoms": "Si6–F9", "group": "F", "length_ang": 1.583, "bond_order": 0.67, "charge": -0.56, "hydrogen_bonds_accepted": 0, "angle_from_the_leaving_atom": 111}], "highest_filled_eV": -11.857, "lowest_empty_eV": 0.512, "imaginary_modes_counted_as_real_per_cm": ["30i"]}, "etchant_with_its_waters": {"molecules": "H₃O⁺ + 3 H₂O", "highest_filled_eV": -12.24, "imaginary_modes_counted_as_real_per_cm": ["30i"]}}, "mechanism": "associative: the centre takes a new group, and the bond breaks afterwards", "lowest_path_found": [{"point": "the reactants' complex", "molecules": "Si₂HNF₆ + H₃O⁺ + 3 H₂O", "energy_without_thermal_terms_by_ωB97M-V_kJ_per_mol": -25.0, "centre": "Si6", "centre's_charge": 2.1, "centre's_neighbours": [{"atoms": "Si6–N5", "group": "NH(Si), which leaves", "length_ang": 1.68, "bond_order": 0.79, "charge": -1.26, "hydrogen_bonds_accepted": 0}, {"atoms": "Si6–F7", "group": "F", "length_ang": 1.586, "bond_order": 0.66, "charge": -0.56, "hydrogen_bonds_accepted": 0, "angle_from_the_leaving_atom": 111}, {"atoms": "Si6–F8", "group": "F", "length_ang": 1.591, "bond_order": 0.66, "charge": -0.57, "hydrogen_bonds_accepted": 0, "angle_from_the_leaving_atom": 113}, {"atoms": "Si6–F9", "group": "F", "length_ang": 1.584, "bond_order": 0.67, "charge": -0.56, "hydrogen_bonds_accepted": 0, "angle_from_the_leaving_atom": 112}]}, {"point": "saddle 1", "what": "Between the two ends of its descents, Si6–O11 forms.", "unstable_mode_per_cm": "125i", "that_mode_mostly_changes": ["Si6–O11"], "free_energy_at_25_C_kJ_per_mol": {"PBE0-D3(BJ)": 46.4, "r²SCAN-D4": 41.6, "LC-ωPBE-D3(BJ)": 44.6, "ωB97M-V in C-PCM": 55.8}, "energy_without_thermal_terms_by_ωB97M-V_kJ_per_mol": -28.7, "centre": "Si6", "centre's_charge": 2.04, "centre's_neighbours": [{"atoms": "Si6–N5", "group": "NH(Si), which leaves", "length_ang": 1.695, "bond_order": 0.78, "charge": -1.23, "hydrogen_bonds_accepted": 0}, {"atoms": "Si6–F7", "group": "F", "length_ang": 1.629, "bond_order": 0.59, "charge": -0.59, "hydrogen_bonds_accepted": 1, "angle_from_the_leaving_atom": 101}, {"atoms": "Si6–F8", "group": "F", "length_ang": 1.599, "bond_order": 0.64, "charge": -0.57, "hydrogen_bonds_accepted": 0, "angle_from_the_leaving_atom": 120}, {"atoms": "Si6–F9", "group": "F", "length_ang": 1.598, "bond_order": 0.65, "charge": -0.57, "hydrogen_bonds_accepted": 0, "angle_from_the_leaving_atom": 121}, {"atoms": "Si6–O11", "group": "OH₂", "length_ang": 2.257, "bond_order": 0.21, "charge": -0.69, "hydrogen_bonds_accepted": 0, "angle_from_the_leaving_atom": 80}]}, {"point": "intermediate 1", "what": "an adduct", "molecules": "Si₂H₃NOF₆ + H₃O⁺ + 2 H₂O", "free_energy_at_25_C_kJ_per_mol": {"PBE0-D3(BJ)": 35.2, "r²SCAN-D4": 29.4, "LC-ωPBE-D3(BJ)": 33.4, "ωB97M-V in C-PCM": 52.3}, "energy_without_thermal_terms_by_ωB97M-V_kJ_per_mol": -43.5, "centre": "Si6", "centre's_charge": 2.01, "centre's_neighbours": [{"atoms": "Si6–N5", "group": "NH(Si), which leaves", "length_ang": 1.718, "bond_order": 0.74, "charge": -1.23, "hydrogen_bonds_accepted": 0}, {"atoms": "Si6–F7", "group": "F", "length_ang": 1.615, "bond_order": 0.62, "charge": -0.58, "hydrogen_bonds_accepted": 0, "angle_from_the_leaving_atom": 126}, {"atoms": "Si6–F8", "group": "F", "length_ang": 1.668, "bond_order": 0.54, "charge": -0.61, "hydrogen_bonds_accepted": 0, "angle_from_the_leaving_atom": 92}, {"atoms": "Si6–F9", "group": "F", "length_ang": 1.631, "bond_order": 0.59, "charge": -0.58, "hydrogen_bonds_accepted": 1, "angle_from_the_leaving_atom": 121}, {"atoms": "Si6–O13", "group": "OH₂", "length_ang": 1.89, "bond_order": 0.41, "charge": -0.69, "hydrogen_bonds_accepted": 0, "angle_from_the_leaving_atom": 88}]}, {"point": "saddle 2", "what": "Between the two ends of its descents, H21 moves from O12 to O10.", "unstable_mode_per_cm": "208i", "that_mode_mostly_changes": ["O10–H21", "O12–H21"], "free_energy_at_25_C_kJ_per_mol": {"ωB97M-V": 37.2, "PBE0-D3(BJ)": 37.5, "r²SCAN-D4": 28.6, "LC-ωPBE-D3(BJ)": 33.8, "ωB97M-V in C-PCM": 69.0}, "energy_without_thermal_terms_by_ωB97M-V_kJ_per_mol": -23.7, "note": "By ωB97M-V, with the thermal terms, it lies under a neighbouring minimum, and so is no barrier from that side.", "centre": "Si6", "centre's_charge": 2.0, "centre's_neighbours": [{"atoms": "Si6–N5", "group": "NH(Si), which leaves", "length_ang": 1.729, "bond_order": 0.72, "charge": -1.23, "hydrogen_bonds_accepted": 0}, {"atoms": "Si6–F7", "group": "F", "length_ang": 1.667, "bond_order": 0.54, "charge": -0.64, "hydrogen_bonds_accepted": 0, "angle_from_the_leaving_atom": 93}, {"atoms": "Si6–F8", "group": "F", "length_ang": 1.625, "bond_order": 0.62, "charge": -0.59, "hydrogen_bonds_accepted": 0, "angle_from_the_leaving_atom": 121}, {"atoms": "Si6–F9", "group": "F", "length_ang": 1.744, "bond_order": 0.44, "charge": -0.59, "hydrogen_bonds_accepted": 1, "angle_from_the_leaving_atom": 89}, {"atoms": "Si6–O12", "group": "OH₂", "length_ang": 1.712, "bond_order": 0.59, "charge": -0.75, "hydrogen_bonds_accepted": 0, "angle_from_the_leaving_atom": 123}], "other_changing_bonds": [{"atoms": "O10–H21", "length_ang": 1.211, "bond_order": 0.41}, {"atoms": "O12–H21", "length_ang": 1.196, "bond_order": 0.41}]}, {"point": "intermediate 2", "what": "an adduct", "molecules": "Si₂H₂NOF₆⁻ + 2 H₃O⁺ + H₂O", "free_energy_at_25_C_kJ_per_mol": {"ωB97M-V": 37.6, "PBE0-D3(BJ)": 38.9, "r²SCAN-D4": 32.9, "LC-ωPBE-D3(BJ)": 37.5, "ωB97M-V in C-PCM": 62.7}, "centre": "Si6", "centre's_charge": 1.99, "centre's_neighbours": [{"atoms": "Si6–N5", "group": "NH(Si), which leaves", "length_ang": 1.733, "bond_order": 0.72, "charge": -1.23, "hydrogen_bonds_accepted": 0}, {"atoms": "Si6–F7", "group": "F", "length_ang": 1.675, "bond_order": 0.54, "charge": -0.64, "hydrogen_bonds_accepted": 0, "angle_from_the_leaving_atom": 93}, {"atoms": "Si6–F8", "group": "F", "length_ang": 1.629, "bond_order": 0.61, "charge": -0.59, "hydrogen_bonds_accepted": 0, "angle_from_the_leaving_atom": 121}, {"atoms": "Si6–F9", "group": "F", "length_ang": 1.766, "bond_order": 0.41, "charge": -0.58, "hydrogen_bonds_accepted": 1, "angle_from_the_leaving_atom": 87}, {"atoms": "Si6–O11", "group": "OH", "length_ang": 1.684, "bond_order": 0.65, "charge": -0.83, "hydrogen_bonds_accepted": 1, "angle_from_the_leaving_atom": 123}]}, {"point": "saddle 3", "what": "Between the two ends of its descents, H14 moves from O12 to N5.", "unstable_mode_per_cm": "797i", "that_mode_mostly_changes": ["O12–H14", "N5–H14"], "free_energy_at_25_C_kJ_per_mol": {"ωB97M-V": 49.6, "PBE0-D3(BJ)": 44.0, "r²SCAN-D4": 35.7, "LC-ωPBE-D3(BJ)": 45.6, "ωB97M-V in C-PCM": 64.5}, "energy_without_thermal_terms_by_ωB97M-V_kJ_per_mol": -18.2, "centre": "Si6", "centre's_charge": 2.02, "centre's_neighbours": [{"atoms": "Si6–N5", "group": "NH₂(Si), which leaves", "length_ang": 1.838, "bond_order": 0.55, "charge": -1.09, "hydrogen_bonds_accepted": 0}, {"atoms": "Si6–F7", "group": "F", "length_ang": 1.693, "bond_order": 0.49, "charge": -0.62, "hydrogen_bonds_accepted": 0, "angle_from_the_leaving_atom": 86}, {"atoms": "Si6–F8", "group": "F", "length_ang": 1.672, "bond_order": 0.54, "charge": -0.63, "hydrogen_bonds_accepted": 0, "angle_from_the_leaving_atom": 89}, {"atoms": "Si6–F9", "group": "F", "length_ang": 1.621, "bond_order": 0.63, "charge": -0.58, "hydrogen_bonds_accepted": 0, "angle_from_the_leaving_atom": 118}, {"atoms": "Si6–O10", "group": "OH", "length_ang": 1.669, "bond_order": 0.69, "charge": -0.83, "hydrogen_bonds_accepted": 1, "angle_from_the_leaving_atom": 121}], "other_changing_bonds": [{"atoms": "N5–H14", "length_ang": 1.245, "bond_order": 0.47}, {"atoms": "O12–H14", "length_ang": 1.283, "bond_order": 0.36}]}, {"point": "intermediate 3", "what": "an adduct", "molecules": "Si₂H₃NOF₆ + H₃O⁺ + 2 H₂O", "free_energy_at_25_C_kJ_per_mol": {"ωB97M-V": 21.4, "PBE0-D3(BJ)": 22.3, "r²SCAN-D4": 16.6, "LC-ωPBE-D3(BJ)": 21.9, "ωB97M-V in C-PCM": 35.0}, "energy_without_thermal_terms_by_ωB97M-V_kJ_per_mol": -53.6, "centre": "Si6", "centre's_charge": 2.04, "centre's_neighbours": [{"atoms": "Si6–N5", "group": "NH₂(Si), which leaves", "length_ang": 2.04, "bond_order": 0.37, "charge": -1.0, "hydrogen_bonds_accepted": 0}, {"atoms": "Si6–F7", "group": "F", "length_ang": 1.616, "bond_order": 0.61, "charge": -0.58, "hydrogen_bonds_accepted": 0, "angle_from_the_leaving_atom": 86}, {"atoms": "Si6–F8", "group": "F", "length_ang": 1.614, "bond_order": 0.62, "charge": -0.58, "hydrogen_bonds_accepted": 0, "angle_from_the_leaving_atom": 86}, {"atoms": "Si6–F9", "group": "F", "length_ang": 1.648, "bond_order": 0.58, "charge": -0.61, "hydrogen_bonds_accepted": 0, "angle_from_the_leaving_atom": 180}, {"atoms": "Si6–O13", "group": "OH", "length_ang": 1.658, "bond_order": 0.7, "charge": -0.87, "hydrogen_bonds_accepted": 1, "angle_from_the_leaving_atom": 85}]}, {"point": "saddle 4", "what": "Between the two ends of its descents, Si6–N5 breaks.", "unstable_mode_per_cm": "127i", "that_mode_mostly_changes": ["N5–Si6"], "free_energy_at_25_C_kJ_per_mol": {"ωB97M-V": 29.6, "PBE0-D3(BJ)": 34.7, "r²SCAN-D4": 22.9, "LC-ωPBE-D3(BJ)": 35.2, "ωB97M-V in C-PCM": 38.7}, "energy_without_thermal_terms_by_ωB97M-V_kJ_per_mol": -45.4, "centre": "Si6", "centre's_charge": 2.06, "centre's_neighbours": [{"atoms": "Si6–N5", "group": "NH₂(Si), which leaves", "length_ang": 2.293, "bond_order": 0.26, "charge": -1.0, "hydrogen_bonds_accepted": 0}, {"atoms": "Si6–F7", "group": "F", "length_ang": 1.605, "bond_order": 0.63, "charge": -0.57, "hydrogen_bonds_accepted": 0, "angle_from_the_leaving_atom": 81}, {"atoms": "Si6–F8", "group": "F", "length_ang": 1.602, "bond_order": 0.64, "charge": -0.57, "hydrogen_bonds_accepted": 0, "angle_from_the_leaving_atom": 81}, {"atoms": "Si6–F9", "group": "F", "length_ang": 1.634, "bond_order": 0.59, "charge": -0.59, "hydrogen_bonds_accepted": 1, "angle_from_the_leaving_atom": 175}, {"atoms": "Si6–O12", "group": "OH", "length_ang": 1.62, "bond_order": 0.77, "charge": -0.87, "hydrogen_bonds_accepted": 1, "angle_from_the_leaving_atom": 87}]}, {"point": "the products' complex", "molecules": "SiH₂NF₃ + SiHOF₃ + H₃O⁺ + 2 H₂O", "energy_without_thermal_terms_by_ωB97M-V_kJ_per_mol": -55.6, "centre": "Si6", "centre's_charge": 2.13, "centre's_neighbours": [{"atoms": "Si6–N5", "group": "NH₂(Si), which leaves", "length_ang": 4.175, "bond_order": 0, "charge": -1.03, "hydrogen_bonds_accepted": 1}, {"atoms": "Si6–F7", "group": "F", "length_ang": 1.592, "bond_order": 0.64, "charge": -0.56, "hydrogen_bonds_accepted": 0}, {"atoms": "Si6–F8", "group": "F", "length_ang": 1.586, "bond_order": 0.66, "charge": -0.57, "hydrogen_bonds_accepted": 0}, {"atoms": "Si6–F9", "group": "F", "length_ang": 1.586, "bond_order": 0.66, "charge": -0.57, "hydrogen_bonds_accepted": 0}, {"atoms": "Si6–O12", "group": "OH", "length_ang": 1.587, "bond_order": 0.84, "charge": -0.92, "hydrogen_bonds_accepted": 1}]}], "barrier": {"range_over_the_methods_kJ_per_mol": 27.4, "that_range_as_percent_of_ωB97M-V's_barrier": 55, "by_ωB97M-V_it_runs": "from the separate reactants to saddle 3", "its_parts_by_ωB97M-V_kJ_per_mol": {"energy_in_a_vacuum": 68.8, "the_continuum": -87.0, "zero_point_energy": 7.1, "thermal_enthalpy": -7.0, "minus_T_times_entropy": 67.7}, "the_same_rise_by_the_structures'_B3LYP-D4_kJ_per_mol": 44.1}, "rates": [{"celsius": 25, "barrier_by_ωB97M-V_kJ_per_mol": 49.6, "log10_of_the_rate_per_second_with_1_mol_per_L_of_etchant": {"ωB97M-V": 4.1, "PBE0-D3(BJ)": 4.7, "r²SCAN-D4": 5.5, "LC-ωPBE-D3(BJ)": 4.8, "ωB97M-V in C-PCM": 0.7}, "log10_of_the_dilute_rate_constant_from_the_separate_reactants_by_ωB97M-V_L_per_mol_s": 4.1}, {"celsius": 80, "barrier_by_ωB97M-V_kJ_per_mol": 61.8, "log10_of_the_rate_per_second_with_1_mol_per_L_of_etchant": {"ωB97M-V": 3.7, "PBE0-D3(BJ)": 4.4, "r²SCAN-D4": 5.1, "LC-ωPBE-D3(BJ)": 4.3, "ωB97M-V in C-PCM": 1.0}}, {"celsius": 160, "barrier_by_ωB97M-V_kJ_per_mol": 79.4, "log10_of_the_rate_per_second_with_1_mol_per_L_of_etchant": {"ωB97M-V": 3.4, "PBE0-D3(BJ)": 4.1, "r²SCAN-D4": 4.7, "LC-ωPBE-D3(BJ)": 3.9, "ωB97M-V in C-PCM": 1.3}}], "net_reaction": {"about": "That bond's reaction with the neutral reagent, between separate molecules in the continuum with no explicit water, each at 1 mol/L but for water, which is pure. Against eight measured equilibria, ωB97M-V's net reactions are 28 kJ/mol (109%) too favourable for the four in which HF replaces a borate's OH, and 6 (47%) off on average for the rest.", "smiles": "F[Si](F)(F)N[Si](F)(F)F + O >> N[Si](F)(F)F + O[Si](F)(F)F", "free_energy_at_25_C_kJ_per_mol": {"ωB97M-V": -52.2, "PBE0-D3(BJ)": -50.3, "r²SCAN-D4": -53.9, "LC-ωPBE-D3(BJ)": -50.1, "CCSD(T)": -51.5, "ωB97M-V in C-PCM": -57.0}, "energy_without_thermal_terms_by_ωB97M-V_kJ_per_mol": -32.4}, "other_saddles_or_held_points": {"about": "These are the structures' own B3LYP-D4 energies, with no thermal terms, above the reactants' complex. None is on the paths above.", "list": [{"between": ["the products' complex", "an adduct"], "is_a_saddle": true, "energy_kJ_per_mol": -1.9, "changing_bonds_ang": ["N–Si 2.92"]}, {"between": ["the products' complex", "an adduct"], "is_a_saddle": true, "energy_kJ_per_mol": 8.1, "changing_bonds_ang": ["N–Si 3.27", "O–H 1.30", "O–H 1.13"]}, {"between": ["intermediate 3", "an adduct"], "is_a_saddle": true, "energy_kJ_per_mol": 12.5, "changing_bonds_ang": ["Si–O 2.79", "O–H 1.36", "O–H 1.10"]}, {"between": ["an adduct", "an adduct"], "is_a_saddle": true, "energy_kJ_per_mol": 23.9, "changing_bonds_ang": ["O–H 4.42"]}, {"between": ["intermediate 1", "an adduct"], "is_a_saddle": true, "energy_kJ_per_mol": 27.7, "changing_bonds_ang": ["N–H 1.23", "O–H 1.30"]}, {"between": ["an adduct", "an adduct"], "is_a_saddle": true, "energy_kJ_per_mol": 32.3, "changing_bonds_ang": ["Si–O 3.13"]}, {"between": ["intermediate 3", "intermediate 1"], "is_a_saddle": true, "energy_kJ_per_mol": 37.0, "changing_bonds_ang": ["N–H 1.18", "O–H 1.33", "O–H 1.37", "O–H 1.11"]}]}, "starts_in_the_search": 10144, "series": ["SiF₃ bound to N, in which what changes is the group that leaves", "SiF₃–NHSiF₃ with each etchant"], "structures_ang": {"the separate cluster": ["F -1.192 -1.942 1.298", "Si -0.971 -1.189 -0.080", "F -2.202 -0.207 -0.252", "F -1.034 -2.305 -1.202", "N 0.475 -0.327 -0.174", "Si 0.822 1.293 0.136", "F 0.845 2.208 -1.158", "F -0.275 1.902 1.103", "F 2.249 1.455 0.803", "H 1.283 -0.887 -0.474"], "the reactants' complex": ["F -1.680 2.097 0.249", "Si -2.019 0.587 -0.089", "F -3.590 0.390 0.015", "F -1.684 0.375 -1.627", "N -1.186 -0.433 0.951", "Si -1.249 -2.098 1.168", "F -1.957 -2.805 -0.063", "F -2.104 -2.532 2.438", "F 0.183 -2.725 1.421", "O 0.957 2.398 -1.878", "O 0.638 -1.692 -1.382", "O 1.227 0.739 1.962", "O 1.877 0.403 -0.553", "H 1.389 -0.437 -0.884", "H 1.661 2.958 -2.244", "H 0.415 2.995 -1.337", "H 1.670 0.535 0.428", "H 1.234 -2.404 -1.664", "H -0.392 0.025 1.444", "H 1.754 0.238 2.606", "H 1.245 1.661 2.267", "H 1.511 1.212 -1.067", "H 0.099 -1.488 -2.163"], "saddle 1": ["F -2.482 0.085 -2.603", "Si -1.669 0.643 -1.356", "F -1.133 2.089 -1.751", "F -2.794 0.935 -0.261", "N -0.566 -0.399 -0.628", "Si 0.896 -1.066 -1.168", "F 1.358 -1.884 0.163", "F 2.187 -0.137 -1.332", "F 0.900 -2.281 -2.207", "O 1.141 -0.331 2.565", "O 0.282 0.064 -3.022", "O -1.317 -0.934 2.230", "O 1.461 1.926 1.496", "H -0.825 -0.659 0.336", "H 1.267 0.616 2.133", "H 0.871 0.781 -3.315", "H 1.594 -0.971 1.979", "H 0.139 -0.568 2.508", "H 0.087 -0.466 -3.814", "H -1.559 -1.824 2.536", "H -1.962 -0.332 2.638", "H 0.832 2.053 0.765", "H 1.292 2.661 2.109"], "intermediate 1": ["F 2.867 -1.702 -2.097", "Si 2.083 -0.510 -1.393", "F 2.879 -0.237 -0.044", "F 2.318 0.764 -2.318", "N 0.433 -0.749 -1.210", "Si -0.327 -1.890 -0.176", "F -1.015 -3.274 -0.647", "F 1.127 -2.618 0.191", "F -0.631 -1.541 1.388", "O -1.993 1.521 -0.251", "O 0.834 0.633 2.525", "O 0.449 2.047 0.512", "O -1.974 -1.076 -0.620", "H -2.068 -0.084 -0.456", "H -2.642 1.831 0.405", "H -2.223 1.978 -1.079", "H -0.152 -0.107 -1.747", "H -0.506 1.879 0.206", "H 0.401 -0.224 2.356", "H 0.636 1.454 1.377", "H 0.525 2.988 0.753", "H -2.794 -1.513 -0.330", "H 1.775 0.429 2.656"], "saddle 2": ["F -0.185 -2.526 2.841", "Si -1.215 -1.699 1.950", "F -2.660 -2.230 2.364", "F -1.134 -0.210 2.512", "N -1.020 -1.850 0.296", "Si 0.358 -1.427 -0.658", "F -0.384 -1.844 -2.092", "F 1.572 -2.481 -0.901", "F 1.153 -0.895 0.800", "O -0.068 1.021 -3.432", "O 1.553 1.454 1.871", "O 0.615 0.139 -1.301", "O -0.282 2.663 0.740", "H -1.816 -2.235 -0.215", "H 0.758 2.004 1.392", "H 0.355 0.532 -4.161", "H -1.029 0.924 -3.561", "H 1.482 0.515 1.545", "H 1.398 1.445 2.833", "H 1.049 0.830 -0.775", "H 0.260 0.547 -2.367", "H -0.811 2.022 0.233", "H 0.052 3.300 0.086"], "intermediate 2": ["F -2.097 0.278 -2.788", "Si -1.673 1.592 -1.991", "F -2.381 1.453 -0.568", "F -2.443 2.782 -2.725", "N -0.038 1.939 -1.955", "Si 1.208 0.984 -1.221", "F 2.404 2.106 -1.560", "F 1.976 -0.182 -2.060", "F -0.056 -0.191 -0.846", "O 0.048 0.381 2.329", "O 1.539 1.008 0.430", "O -0.021 -2.239 2.484", "O 0.036 -2.591 -0.046", "H 0.250 2.828 -2.366", "H -0.854 0.698 2.139", "H -0.810 -2.588 2.937", "H 0.008 -0.627 2.421", "H -0.004 -1.648 -0.409", "H 2.248 1.608 0.712", "H -0.011 -2.528 0.982", "H 0.745 -2.618 2.952", "H 0.669 0.634 1.513", "H -0.746 -3.078 -0.367"], "saddle 3": ["F 2.490 0.427 -0.238", "Si 2.324 -1.069 0.239", "F 2.984 -1.255 1.662", "F 3.179 -1.957 -0.758", "N 0.677 -1.596 0.138", "Si -0.471 -1.137 1.498", "F 0.567 0.172 1.777", "F -1.426 -2.451 1.101", "F -0.171 -1.729 2.978", "O -1.719 -0.056 1.251", "O -1.457 2.347 0.509", "O -0.264 -0.612 -1.991", "O -0.192 2.083 -1.702", "H 0.190 -1.102 -0.896", "H 0.609 -2.600 -0.081", "H -1.568 1.377 0.860", "H -2.585 -0.430 1.020", "H -0.925 2.299 -0.371", "H -0.933 2.853 1.157", "H -1.178 -0.908 -2.142", "H -0.288 0.382 -1.932", "H -0.583 2.599 -2.428", "H 0.739 2.361 -1.654"], "intermediate 3": ["F 0.479 0.503 -3.060", "Si 0.860 -0.548 -1.949", "F 1.828 0.129 -0.905", "F 1.654 -1.711 -2.667", "N -0.543 -1.183 -1.143", "Si -2.185 0.024 -1.043", "F -2.385 -0.328 -2.608", "F -2.767 -1.061 0.000", "F -3.516 0.993 -0.974", "O 0.187 0.848 1.812", "O 0.248 -1.726 1.588", "O 2.537 1.803 1.840", "O -1.107 1.180 -0.541", "H -0.850 -2.065 -1.577", "H 0.258 -0.168 1.813", "H 1.142 1.253 1.809", "H -0.288 -1.446 -0.164", "H 1.109 -2.160 1.711", "H -0.375 -2.210 2.155", "H -0.259 1.080 0.952", "H 2.797 2.166 0.977", "H 2.630 2.540 2.466", "H -1.456 2.087 -0.492"], "saddle 4": ["F 1.444 0.946 2.332", "Si 1.130 2.350 1.673", "F 2.487 3.128 1.432", "F 0.359 3.165 2.801", "N 0.068 2.278 0.320", "Si -1.274 0.429 0.124", "F -1.544 0.766 1.670", "F -2.012 1.397 -0.917", "F -2.338 -0.806 0.018", "O 0.161 -2.879 -1.034", "O -2.268 -3.401 -1.186", "O 0.050 -0.390 -0.325", "O 2.385 0.773 -0.235", "H -0.626 3.033 0.364", "H -0.862 -3.163 -1.124", "H 0.541 2.378 -0.585", "H 0.569 -3.410 -0.325", "H -2.654 -2.560 -0.876", "H -2.578 -3.512 -2.100", "H 0.967 0.020 -0.359", "H 0.160 -1.906 -0.734", "H 2.738 1.142 -1.062", "H 3.096 0.221 0.128"], "the products' complex": ["F 0.054 0.162 3.693", "Si 0.677 -0.412 2.352", "F 1.390 -1.785 2.695", "F -0.560 -0.767 1.418", "N 1.777 0.616 1.576", "Si -1.951 1.845 0.155", "F -0.972 2.056 1.392", "F -3.186 0.998 0.678", "F -2.499 3.292 -0.196", "O 0.965 -1.927 -1.751", "O -1.667 -1.073 -2.064", "O -1.208 1.173 -1.075", "O 1.387 0.526 -1.106", "H 0.463 0.907 -1.164", "H 1.613 0.538 -0.109", "H 1.157 -2.553 -1.032", "H 1.632 1.622 1.701", "H 2.766 0.406 1.741", "H -0.797 -1.527 -1.969", "H 1.295 -0.459 -1.378", "H -1.469 0.235 -1.478", "H 1.433 -2.271 -2.530", "H -2.299 -1.603 -1.551"]}, "run_times": ["search by a learned potential (OrbMol-v2) plus a model of solvation, 2 runs (13 to 23 atoms): 310 to 1,092 s each on 16 vCPUs (AMD EPYC, Intel Xeon).", "convergence of saddles, with the descents to their ends, by B3LYP-D4 in C-PCM water, in PySCF, 11 runs (23 atoms): 242 to 2,512 s each on 8 vCPUs (AMD EPYC, Intel Xeon).", "relaxation of the lowest candidates by B3LYP-D4 in C-PCM water, in PySCF, 6 runs (23 atoms): 57 to 541 s each on 8 vCPUs (AMD EPYC, Intel Xeon).", "vibrations by B3LYP-D4 in C-PCM water, in PySCF, 9 runs (23 atoms): 584 to 851 s each on 16 vCPUs (AMD EPYC, Intel Xeon).", "def2-TZVPD single points in PySCF, in four functionals in SMD water, and in ωB97M-V also in C-PCM and a vacuum, 21 runs (3 to 23 atoms): 18 to 1,128 s each on 4 vCPUs (AMD EPYC, Intel Xeon).", "search by a learned potential (OrbMol-v2) plus a model of solvation, 4 runs (3 to 10 atoms): 10 to 235 s each on 4 vCPUs (AMD EPYC).", "relaxation of the lowest candidates by B3LYP-D4 in C-PCM water, in PySCF, 5 runs (3 to 13 atoms): 16 to 251 s each on 4 vCPUs (AMD EPYC).", "vibrations by B3LYP-D4 in C-PCM water, in PySCF, 5 runs (3 to 13 atoms): 7 to 211 s each on 4 vCPUs (AMD EPYC, Intel Xeon)."]}